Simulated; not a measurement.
{"formula": "LiPr2(CN2)2F3", "space_group": "C2/c", "property": "Bader charges", "method": {"name": "r²SCAN, with Bader's analysis of the density", "program": "our DFT code", "known_error": "In our tests on ten compounds of lanthanides with 4f in the core, our DFT code's charge on the lanthanide was 0.03 to 0.08 e higher than VASP's, and no other element's differed by more."}, "notes": ["A Bader charge is not an oxidation state: in a salt it's usually smaller, and in an alloy it also counts how the atoms share the space.", "Our own script averages the atoms' charges, and gives any maximum of the density on a bond between two like atoms of a non-metal or metalloid to those atoms.", "The remaining notes are on the crystal's structure and ground state.", "Pr is calculated as trivalent, with its 4f electrons held in the core, so their moment and levels are left out. Its PAW file is pslibrary's, regenerated with an added f projector that was set by agreement with VASP.", "Pr's filled 4f level can really lie above the anions' bands, and narrow the gap greatly.", "The gap in r²SCAN is usually too narrow, unless a real 4f level lies inside it."], "values": {"mean_charges_e": {"Li": 0.92, "Pr": 2.32, "C": 1.74, "N": -1.63, "F": -0.84}, "mean_basin_volumes_Å3": {"Li": 3.5, "Pr": 16.3, "C": 5.9, "N": 15.6, "F": 12.6}}, "structure": {"cell": {"a": 11.631, "b": 6.591, "c": 8.531, "beta": 115.26}, "sites": [["Li", "4e", 0, 0.0947, 0.25], ["Pr", "8f", 0.2133, 0.4953, 0.3322], ["C", "8f", 0.0241, 0.2504, 0.9528], ["N", "8f", 0.086, 0.2017, 0.6331], ["N", "8f", 0.1364, 0.2997, 0.0362], ["F", "4e", 0, 0.3929, 0.25], ["F", "8f", 0.1862, 0.1227, 0.3654]], "relaxed_in": "r²SCAN", "starting_structure": "a calculated one from the Materials Project"}, "ground_state": {"method": "r²SCAN", "program": "our DFT code", "energy_above_hull_meV_per_atom": 0, "magnetic_order_without_4f_moments": "none"}, "run_times": {"this_property": ["Our DFT code, r²SCAN single point with Bader charges (24 atoms, 144 k-points): 12 s on 16 vCPUs (AMD EPYC)."]}}